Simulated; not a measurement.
{"formula": "SrAgAs", "space_group": "P-62m", "property": "lattice thermal conductivity", "of": {"temperature_K": 600}, "method": {"name": "the phonons' Boltzmann equation with three-phonon, four-phonon and isotope scattering but none by electrons, and wave-like tunnelling between branches, on forces from r²SCAN", "program": "The DFT code, phono3py 4.13 and FourPhonon 1.3, with our own scripts for the force constants", "known_error": "In our tests near 300 K, some in PBEsol, crystals that were too anharmonic for this method or had imaginary modes came out at 0.3 to 4 times the measured value."}, "notes": ["The crystal is taken as perfectly ordered, and any mixing of its elements on one kind of site, as in a solid solution, would usually lower the conductivity, and greatly if their masses differ widely.", "In r²SCAN the crystal has no gap, or one of under 0.1 eV. Heat that electrons carry, which is most of a good metal's, is left out, and so is their scattering of phonons. In our test, InAs, InSb and black phosphorus, whose calculated gaps are under 0.1 eV, came within 13% of their measured conductivities. Cu, TiC and θ-TaN came within 15% of the lattice's part in published calculations that have that scattering, but W was 4 times as high. Al was about 2 to 3.5 times as high as published even without it. TiN, HfN, TaC and NbC, which were checked for their high values, were 4 to 9 times as high as published lattice parts.", "An element's sites are numbered in the order in which the structure lists them.", "The supercells' electrons are smeared by 0.2 eV, which weakens any anomaly that comes from the Fermi surface.", "Wavevectors q are in the reciprocal axes of the conventional cell."], "caution": "Some of these results are doubtful; see the notes after them.", "values": {"conductivity_W_per_m_K": null}, "structure": {"cell": {"a": 7.446, "c": 4.469}, "sites": [["Sr", "3f", 0.4148, 0, 0], ["Ag", "3g", 0.755, 0, 0.5], ["As", "1a", 0, 0, 0], ["As", "2d", "1/3", "2/3", 0.5]], "relaxed_in": "r²SCAN", "starting_structure": "a calculated one from the Open Quantum Materials Database"}, "ground_state": {"method": "r²SCAN", "program": "dft", "energy_above_hull_meV_per_atom": 48, "magnetic_order": "none"}, "notes_on_the_results": {"notes": ["The conductivity isn't settled, since at 600 K the calculated widths of its phonons are on average 13.1% of their frequencies, and we trust this perturbation theory only up to 8%. Without four-phonon scattering, whose calculated rates are unsure once they are so high, the mean width would be 7.9%. The fitted force constants give no imaginary phonon.", "The solution itself came to 0.52 W/(m K), as a mean over directions. That and the figures below may be far off, and count as no values. In our tests, crystals that were too anharmonic mostly came out at 0.4 to 0.9 times their measured conductivities, but CuI at 4 times. The force constants were fitted to the forces in 100 randomly displaced supercells, without the long-range forces of Born charges, which need a gap.", "By direction, the solution came to 0.46 W/(m K) in the plane of a and b, and 0.65 along c.", "The heat capacity is 1.73 MJ/(m³ K). In displacements as large as classical thermal motion's, the cubic forces are 29% of the harmonic ones. The strongest bonds set that figure, which says little of a loosely held atom. Over all the modes, most of which carry little heat, the phonons' widths are on average 13.1% of their frequencies, and would be 7.9% without four-phonon scattering. Four-phonon collisions make 25% of the scattering of those that carry the heat.", "Half of the heat is carried by phonons below 38 cm⁻¹, and nine tenths below 138, in a spectrum that reaches 186. Half is carried by free paths of over 3.6 nm, in modes that hold 0.96% of the heat capacity. Half is carried by phonons that are faster than 1.9 km/s, and half by those that live longer than 1.8 ps. These medians follow whichever modes still carry the heat, so more scattering can raise them.", "By frequency, in steps of 20 cm⁻¹ from zero, the shares of the heat are 15, 37, 14, 2, 5, 9, 8 and 5%, with 4% above 160. By branch, counted from the lowest at each wavevector, the first 6 carry 21, 20, 25, 1, 1 and 1%, and the other 21 together 33%.", "These are the 8 modes with the largest shares of the heat on this mesh of 1,053 wavevectors, each with its number of equivalent wavevectors, its frequency, speed and lifetime, and their joint share: branch 3 at q = (0, 0, 1/13), ×2, 24 cm⁻¹, 3.9 km/s, 20 ps, 6.5%; branch 3 at q = (1/9, 0, 1/13), ×12, 33 cm⁻¹, 3.8 km/s, 4.1 ps, 5.9%; branch 3 at q = (1/9, 0, 0), ×6, 21 cm⁻¹, 3.6 km/s, 6.5 ps, 4.8%; branch 1 at q = (1/9, 0, 1/13), ×12, 17 cm⁻¹, 1.9 km/s, 10 ps, 3.9%; branch 2 at q = (1/9, 0, 0), ×6, 14 cm⁻¹, 2.4 km/s, 9.8 ps, 3.3%; branch 2 at q = (1/9, 0, 1/13), ×12, 18 cm⁻¹, 2.2 km/s, 5.9 ps, 3.0%; branch 1 at q = (1/9, 0, 0), ×6, 12 cm⁻¹, 2.0 km/s, 8.3 ps, 2.0%; branch 1 at q = (1/9, 1/9, 1/13), ×12, 24 cm⁻¹, 2.0 km/s, 4.8 ps, 1.6%. The modes nearest Γ also stand for the longer waves that the mesh misses, so their shares, and those of the lowest frequencies, depend on the mesh. The four-phonon rates are sampled at random, so the lifetime and share of a mode that is scattered mostly that way can be far off.", "It would be 25% higher without four-phonon scattering, the same with one isotope of each element, and the same by relaxation times. Tunnelling between modes gives 36% of it, or 0.19 W/(m K), which is left out of the shares of the heat above. Our own correction for the longest sound waves, which phono3py's mesh samples poorly, gives 9% of the conductivity. In grains of 100 nm, whose walls scatter every phonon, it is 0.49 W/(m K), or 94% as much. That includes 0.19 W/(m K) of tunnelling, which was calculated again with the walls' scattering added to the modes' widths. Of the heat in those grains, tunnelling aside, half is carried below 43 cm⁻¹ and nine tenths below 141, and the lowest three branches carry 62%. With tunnelling, the conductivity within such a grain is 0.43 W/(m K) along a, 0.43 along b and 0.59 along c. Tunnelling isn't calculated again for the mean values without four-phonon scattering and with one isotope of each element, but is held at 0.19 W/(m K).", "By the fitted force constants, the lowest optical mode at Γ is 63 cm⁻¹, moving the atoms mostly perpendicular to c, with 96% of its kinetic energy on Ag; and the lowest mode of the waves that double the cell, at M, is 46 cm⁻¹, moving the atoms mostly perpendicular to c, with 53% of its kinetic energy on Ag, 30% on Sr and 17% on As (14% on As2). A mode can be low because its atoms are heavy, so these shares needn't show which atom is held most loosely.", "At 600 K its phonons are strongly damped. Heat then also shifts their frequencies, which is left out, and can change the value by a third or more.", "A separate calculation of its harmonic spectrum, by frozen waves, found no imaginary mode at its own wavevectors.", "The remaining notes are on the crystal's structure and ground state.", "The crystal lies 48 meV per atom above another structure of this formula, a measured one (COD 7209311) in space group P6_3/mmc.", "The ground state's bands, in r²SCAN, touch or overlap only slightly, and that functional can close a real gap."]}, "run_times": {"this_property": ["Drawing of randomly displaced supercells: 2 s on 4 vCPUs (AMD EPYC).", "r²SCAN single point, 104 runs: from 9 s (27 atoms, 3×3×3 k-mesh) to 1.8 min (45 atoms, 3×3×3 k-mesh) on 16 vCPUs, summing to 69 min.", "phono3py and FourPhonon, phonon Boltzmann transport with three-phonon scattering and randomly sampled four-phonon processes, after a fit of force constants to given forces (9 atoms, 1,053 three-phonon q-points): 2.5 min on 16 vCPUs (AMD EPYC).", "Together these used 19 vCPU-hours."]}}